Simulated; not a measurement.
{"formula": "Pt13Cu3", "space_group": "Amm2", "property": "plasma frequency and Fermi velocity", "method": {"name": "r²SCAN", "program": "The DFT code and BoltzTraP2 26.3.1", "known_error": "In our tests on 28 metals, its plasma frequencies missed the measured ones by 13% in the median and were mostly too high, most of all in the magnets Fe and FeSn, at 1.7 and 2.6 times the measured."}, "notes": ["BoltzTraP2 interpolated the bands from 15004 irreducible k-points. The sums over the Fermi surface are at 300 K, without spin–orbit coupling. The plasma frequency is Drude's, unscreened. All electrons are taken to have one mean free path λ, which isn't calculated. Correlations that make electrons heavier are left out."], "structure": {"cell": {"a": 7.777, "b": 7.777, "c": 7.766}, "sites": [["Pt", "2a", 0, 0, 0.0001], ["Pt", "2a", 0, 0, 0.4886], ["Pt", "2b", 0.5, 0, 0.0001], ["Pt", "4c", 0.2556, 0, 0.7394], ["Pt", "4d", 0, 0.2502, 0.7432], ["Pt", "4e", 0.5, 0.2445, 0.2473], ["Pt", "8f", 0.2532, 0.2497, 0.4938], ["Cu", "2b", 0.5, 0, 0.4913], ["Cu", "4c", 0.2517, 0, 0.2471]], "relaxed_in": "r²SCAN", "starting_structure": "a calculated one from the Alexandria database"}, "values": {"plasma_frequency_eV": 4.62, "rms_fermi_velocity_1e5_m_per_s": 3.15, "resistivity_times_mean_free_path_1e-16_ohm_m2": 8.44, "lowest_plasma_frequency_eV": 4.53, "highest_plasma_frequency_eV": 4.79, "resistivity_times_mean_free_path_along_best_axis_1e-16_ohm_m2": 8.32, "resistivity_times_mean_free_path_along_worst_axis_1e-16_ohm_m2": 8.63}, "ground_state": {"method": "r²SCAN", "program": "dft", "energy_above_hull_meV_per_atom": 34, "magnetic_order": "none"}, "notes_on_the_results": {"notes": ["The plasma frequency is 4.79 eV along c, 4.54 along b and 4.53 along a, with a root mean square of 4.62. On their own k-mesh, these sums have 1.21 states per eV and atom at the Fermi level.", "The resistivity times λ is 8.32 × 10⁻¹⁶ Ω m² along c, 8.37 along a and 8.63 along b, with a harmonic mean of 8.44."]}, "run_times": {"this_property": ["r²SCAN single point with band energies, 56 runs (16 atoms, 192 k-points): from 32 s (bands at 62 k-points) to 3.3 min (bands at 556 k-points) on 16 vCPUs (Intel Xeon), summing to 1.8 h.", "BoltzTraP2, band interpolation and Boltzmann transport, 5 runs (16 atoms, 21 bands): from 8 s (154 irreducible k-points) to 60 s (2,618 irreducible k-points) on 4 vCPUs (Intel Xeon), summing to 1.8 min.", "BoltzTraP2, band interpolation and Boltzmann transport, 2 runs (16 atoms, 21 bands): 2.6 min (7,212 irreducible k-points) and 16 min (15,004 irreducible k-points) on 32 vCPUs.", "Together these used 39 vCPU-hours."]}}